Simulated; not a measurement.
{"formula": "CrPd12Bi3", "space_group": "P4/mmm", "property": "Bader charges", "method": {"name": "r²SCAN, with Bader's analysis of the density", "program": "our DFT code", "known_error": "In our tests on over 100 crystals, our DFT code's and VASP's mean charges of an element differed by 0.01 e in the median, and by about 0.3 e at most, in perchlorates, where our DFT code's match a calculation with all the electrons."}, "notes": ["Sites are numbered by element in the order of the structure's list, and are given only where an element's atoms differ by 0.05 e or more.", "A Bader charge is not an oxidation state: in a salt it's usually smaller, and in an alloy it also counts how the atoms share the space.", "Our own script averages the atoms' charges, and gives any maximum of the density on a bond between two like atoms of a non-metal or metalloid to those atoms.", "Electrons between the atoms, as in an electride, count as an atom's unless the density has a maximum there.", "The values leave out spin–orbit coupling.", "The remaining notes are on the crystal's structure and ground state.", "r²SCAN puts the magnetic metals Cr, Fe and Co too low in energy beside many of their compounds, so one that has been made can seem unstable, most of all where that element is among its competing phases.", "r²SCAN can give a metal moments that are too large, or that the real one lacks, and can choose the wrong order."], "values": {"mean_charges_e": {"Cr": 0.96, "Pd": -0.25, "Bi": 0.69}, "charges_of_unlike_sites_e": {"Pd1": -0.31, "Pd2": -0.23, "Pd3": -0.23, "Pd4": -0.3, "Pd5": -0.21}, "mean_basin_volumes_Å3": {"Cr": 11.3, "Pd": 16.6, "Bi": 18.6}}, "structure": {"cell": {"a": 4.048, "c": 16.238}, "sites": [["Cr", "1a", 0, 0, 0], ["Pd", "1c", 0.5, 0.5, 0], ["Pd", "1d", 0.5, 0.5, 0.5], ["Pd", "2h", 0.5, 0.5, 0.2493], ["Pd", "4i", 0, 0.5, 0.1162], ["Pd", "4i", 0, 0.5, 0.3729], ["Bi", "1b", 0, 0, 0.5], ["Bi", "2g", 0, 0, 0.2374]], "relaxed_in": "r²SCAN", "starting_structure": "a calculated one from the Alexandria database"}, "ground_state": {"method": "r²SCAN", "program": "our DFT code", "energy_above_hull_meV_per_atom": 10, "magnetic_order": "antiferromagnetic"}, "run_times": {"this_property": ["Our DFT code, r²SCAN single point with Bader charges (32 atoms, 288 k-points, spin-polarised): 5.0 min on 16 vCPUs (Intel Xeon)."]}}